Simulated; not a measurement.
{"formula": "GaNb(PO4)2(SO4)", "space_group": "Cc", "property": "electric field gradients and quadrupole couplings", "method": {"name": "r²SCAN", "program": "dft", "known_error": "In our tests on 74 crystals, 83 quadrupole couplings of various elements lay typically 10% from the measured ones, and within 25% four times in five, though small ones can be far off."}, "notes": ["The gradients are for atoms at rest. Vzz is the tensor's principal value of largest size. A coupling is the size of eQVzz/h, for the isotope's tabulated quadrupole moment Q (Stone, IAEA, INDC(NDS)-0833, 2021). A site's number counts its element's sites in the structure's order.", "The remaining notes are on the crystal's structure and ground state.", "In a wide-gap oxide of Ti, V, Nb, Ta, Mo or W, the gap in r²SCAN is typically 0 to 15% below the measured edge of absorption, by our tests."], "values": {"sites": {"Ga": {"Vzz_1e21_V_per_m2": 7.63, "asymmetry": 0.05, "Vzz_axis": "towards a neighbouring O", "isotope": "69Ga", "quadrupole_coupling_size_MHz": 31.5, "highest_NQR_line_MHz": 15.8}, "Nb": {"Vzz_1e21_V_per_m2": -6.29, "asymmetry": 0.69, "isotope": "93Nb", "quadrupole_coupling_size_MHz": 48.7, "highest_NQR_line_MHz": 7.79}, "P1": {"Vzz_1e21_V_per_m2": -4.59, "asymmetry": 0.45}, "P2": {"Vzz_1e21_V_per_m2": -4.16, "asymmetry": 0.36}, "S": {"Vzz_1e21_V_per_m2": -2.59, "asymmetry": 0.45, "isotope": "33S", "quadrupole_coupling_size_MHz": 4.34, "highest_NQR_line_MHz": 2.24}, "O1": {"Vzz_1e21_V_per_m2": 11.8, "asymmetry": 0.04, "isotope": "17O", "quadrupole_coupling_size_MHz": 7.3, "highest_NQR_line_MHz": 2.19}, "O2": {"Vzz_1e21_V_per_m2": 11.0, "asymmetry": 0.1, "isotope": "17O", "quadrupole_coupling_size_MHz": 6.83, "highest_NQR_line_MHz": 2.05}, "O3": {"Vzz_1e21_V_per_m2": 9.61, "asymmetry": 0.02, "isotope": "17O", "quadrupole_coupling_size_MHz": 5.95, "highest_NQR_line_MHz": 1.79}, "O4": {"Vzz_1e21_V_per_m2": 14.9, "asymmetry": 0.09, "isotope": "17O", "quadrupole_coupling_size_MHz": 9.25, "highest_NQR_line_MHz": 2.77}, "O5": {"Vzz_1e21_V_per_m2": 9.27, "asymmetry": 0.02, "isotope": "17O", "quadrupole_coupling_size_MHz": 5.74, "highest_NQR_line_MHz": 1.72}, "O6": {"Vzz_1e21_V_per_m2": 9.26, "asymmetry": 0.08, "isotope": "17O", "quadrupole_coupling_size_MHz": 5.73, "highest_NQR_line_MHz": 1.72}, "O7": {"Vzz_1e21_V_per_m2": 14.6, "asymmetry": 0.11, "isotope": "17O", "quadrupole_coupling_size_MHz": 9.01, "highest_NQR_line_MHz": 2.7}, "O8": {"Vzz_1e21_V_per_m2": 14.3, "asymmetry": 0.1, "isotope": "17O", "quadrupole_coupling_size_MHz": 8.85, "highest_NQR_line_MHz": 2.65}, "O9": {"Vzz_1e21_V_per_m2": 14.4, "asymmetry": 0.19, "isotope": "17O", "quadrupole_coupling_size_MHz": 8.92, "highest_NQR_line_MHz": 2.66}, "O10": {"Vzz_1e21_V_per_m2": 8.98, "asymmetry": 0.09, "isotope": "17O", "quadrupole_coupling_size_MHz": 5.56, "highest_NQR_line_MHz": 1.67}, "O11": {"Vzz_1e21_V_per_m2": 11.3, "asymmetry": 0.09, "isotope": "17O", "quadrupole_coupling_size_MHz": 7.01, "highest_NQR_line_MHz": 2.1}, "O12": {"Vzz_1e21_V_per_m2": 11.1, "asymmetry": 0.21, "isotope": "17O", "quadrupole_coupling_size_MHz": 6.89, "highest_NQR_line_MHz": 2.05}}}, "structure": {"cell": {"a": 14.793, "b": 8.553, "c": 8.835, "beta": 124.46}, "sites": [["Ga", "4a", -0.0067, 0.2482, -0.0013], ["Nb", "4a", 0.2157, 0.2589, 0.644], ["P", "4a", 0.0944, 0.4709, 0.8119], ["P", "4a", 0.4637, 0.4081, 0.8041], ["S", "4a", 0.2527, 0.1081, 0.3243], ["O", "4a", 0.0393, 0.3662, 0.8701], ["O", "4a", 0.0178, 0.4278, 0.1504], ["O", "4a", 0.0705, 0.1703, 0.4668], ["O", "4a", 0.1493, 0.1725, 0.1762], ["O", "4a", 0.1833, 0.427, 0.4768], ["O", "4a", 0.1658, 0.3689, 0.7686], ["O", "4a", 0.2692, 0.1291, 0.5046], ["O", "4a", 0.2532, 0.0656, 0.8017], ["O", "4a", 0.3413, 0.1763, 0.32], ["O", "4a", 0.3668, 0.3268, 0.7998], ["O", "4a", 0.4642, 0.4202, 0.3368], ["O", "4a", 0.4488, 0.3765, 0.6237]], "relaxed_in": "r²SCAN", "starting_structure": "a calculated one from the Materials Project"}, "ground_state": {"method": "r²SCAN", "program": "dft", "energy_above_hull_meV_per_atom": 23, "magnetic_order": "none"}, "notes_on_the_results": {"notes": ["Among the atoms of Ga, Vzz lies along 2 different directions.", "By Löwdin's projections, Ga's p orbital along the axis of Vzz holds 0.40 electrons, and the two across it 0.41 each on average. These counts move charge from anions to cations, so they compare only between sites with like neighbours, and to about 0.03 electron. In our tests an imbalance of under 0.2 electron followed the gradient poorly."]}, "run_times": {"this_property": ["r²SCAN single point with electric field gradients (34 atoms, 96 k-points): 21 s on 16 vCPUs (AMD EPYC).", "r²SCAN single point (34 atoms, 96 k-points): 55 s on 16 vCPUs (AMD EPYC).", "Together these used 20 vCPU-minutes."]}}